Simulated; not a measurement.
{"formula": "SrMoAsO6", "space_group": "P312", "property": "band gap", "method": {"name": "HSE06, without phonons or spin–orbit coupling", "program": "dft", "known_error": "In our one test on a magnet of a 4d or 5d metal HSE06's gap was about 2 eV wider than the measured one, and in 44 magnetic insulators of 3d metals it missed by 0.7 eV on average."}, "notes": ["Whether the gap is direct is judged in the zone of the magnetic cell, which is twice as large as the crystal's primitive cell and folds its bands.", "An atomic sphere holds only a third to three quarters of a 4d or 5d ion's spin.", "The remaining notes are on the crystal's structure and ground state.", "The gap in r²SCAN+U may be too narrow, but a U on Mo or W can also open a gap in a crystal that is really a metal.", "r²SCAN+U can choose the wrong magnetic order, or give one to a crystal that really has none.", "A U can give moments to a compound with one d electron that really has none, as it does the metal SrVO₃, and VO₂, whose ions really pair."], "caution": "Some of these results are doubtful; see the notes after them.", "structure": {"cell": {"a": 5.12, "c": 5.314}, "sites": [["Sr", "1a", 0, 0, 0], ["Mo", "1d", "1/3", "2/3", 0.5], ["As", "1f", "2/3", "1/3", 0.5], ["O", "6l", 0.4003, 0.0184, 0.3007]], "relaxed_in": "r²SCAN+U (U = 2.7 eV on Mo)", "starting_structure": "a calculated one from the Alexandria database"}, "values": {"band_gap_eV": 2.06, "gap_type": "indirect", "least_direct_gap_eV": 2.15, "sizes_of_the_largest_moments_within_atomic_spheres_μB": {"Mo": 0.52}}, "ground_state": {"method": "r²SCAN+U", "program": "dft", "energy_above_hull_meV_per_atom": 72, "band_gap_eV": 1.73, "magnetic_order": "antiferromagnetic"}, "notes_on_the_results": {"notes": ["HSE06 can hold up moments and open a false gap in a compound of a 4d or 5d metal that is really a metal, as many ruthenates and molybdates are."]}, "run_times": {"this_property": ["HSE06 single point with band energies, 2 runs (18 atoms, 32 k-points, bands at 1 k-point, spin-polarised): 42 to 54 s each on 16 vCPUs (AMD EPYC).", "PBEsol+U single point, 2 runs (18 atoms, 12 k-points, spin-polarised): 8 s each on 4 vCPUs (AMD EPYC).", "PBEsol+U search for the lowest filling of the orbitals (18 atoms, 12 k-points, spin-polarised, light settings): 40 s on 4 vCPUs (AMD EPYC).", "Together these used 29 vCPU-minutes."]}}